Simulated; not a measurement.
{"formula": "TlAgTe2", "space_group": "I-4m2", "property": "relaxed structure and ground state", "method": {"name": "r²SCANh", "program": "dft", "in_general": "The crystal is relaxed with density functional theory in a plane-wave PAW code, using r²SCANh, a hybrid of r²SCAN with a tenth of exact exchange, with spin. DFT starts from a learned potential's guess (PET-MAD or PET-OMat) where that lies near the starting structure, and from the starting structure too where the guess goes far. A few collinear magnetic orders are tried wherever a moment survives, and the relaxation keeps the starting symmetry unless such an order lowers it. All this is at 0 K, for perfectly ordered crystals, without zero-point energy, spin–orbit coupling, a Hubbard U or long-range dispersion forces. Here r²SCAN relaxes each crystal first and searches its magnetic orders. r²SCANh then relaxes it again on a coarser k-mesh, and its energy is corrected to the usual mesh by the change that r²SCAN shows between the two. That leaves an error of about 2 meV per atom in an insulator, and up to 20 in a metal. Where both functionals give a crystal no moments and a gap of over 0.15 eV, and r²SCAN shows that the coarser mesh displaces its structure, that is corrected in the same way."}, "notes": ["r²SCANh began from r²SCAN's result, and ran on a coarser k-mesh. Its energy is corrected to the usual mesh by the change that r²SCAN shows between the two, which in a metal leaves it uncertain by 5 to 20 meV per atom."], "caution": "Some of these results are doubtful; see the notes after them.", "values": {"volume_Å3_per_atom": 29.7, "density_g_per_cm3": 7.93, "formation_energy_eV_per_atom": -0.043, "band_gap_eV": 0.0, "magnetic_order": "none"}, "structure": {"cell": {"a": 3.55, "c": 18.845}, "sites": [["Tl", "2a", 0, 0, 0], ["Ag", "2c", 0, 0.5, 0.25], ["Te", "4e", 0, 0, 0.3649]], "relaxed_in": "r²SCANh", "starting_structure": "a calculated one from the Materials Project", "before_relaxation": {"space_group": "I-4m2", "cell": {"a": 3.569, "c": 19.01}, "sites": [["Tl", "2a", 0, 0, 0], ["Ag", "2c", 0, 0.5, 0.25], ["Te", "4e", 0, 0, 0.3653]]}}, "notes_on_the_results": {"notes": ["Relaxed TlAgTe₂: space group I-4m2, 4 atoms in the primitive cell, 29.70 Å³ per atom, 7.93 g/cm³", "Neighbours: Tl has 4 Tl at 3.55 Å and 8 Te at 3.58 Å. Ag has 4 Te at 2.80 Å and 4 Ag at 3.55 Å. Te has 2 Ag at 2.80 Å (79° apart) and 4 Tl at 3.58 Å.", "Formation energy: −0.043 eV per atom, from hcp Tl (space group P6_3/mmc), fcc Ag (space group Fm-3m) and trigonal Te (space group P3_121).", "Magnetism: no moments. No lower state with moments came from a search in r²SCAN, or from a start with high spins in r²SCANh.", "r²SCAN had relaxed the crystal to 29.95 Å³ per atom.", "Band gap (r²SCANh): none, so it is a metal."], "on_the_method": {"caveats": ["This structure dates from 1964 and is doubtful: its published cell changes greatly when it is relaxed."]}}, "run_times": {"this_calculation": ["The learned potential PET-MAD, first guess at the structure, which DFT may not use (4 atoms): 10 s on 4 vCPUs (AMD EPYC).", "r²SCAN single point, 6 runs (4 atoms): from 4 s (243 k-points) to 44 s (2,048 k-points) on 4 vCPUs, summing to 99 s.", "r²SCAN relaxation (4 atoms, 324 k-points, 9 steps): 1.8 min on 4 vCPUs (Intel Xeon).", "r²SCAN relaxation (4 atoms, 2,048 k-points, 5 steps): 37 s on 16 vCPUs (AMD EPYC).", "r²SCANh single point, 4 runs (4 atoms, 243 k-points): from 52 s to 2.8 min (spin-polarised) on 16 vCPUs (Intel Xeon), summing to 6.4 min.", "PBEsol+U single point (4 atoms, 25 k-points, spin-polarised): 5 s on 4 vCPUs (Intel Xeon).", "r²SCANh relaxation (4 atoms, 243 k-points, 5 steps): 8.2 min on 16 vCPUs (Intel Xeon).", "Together these used 4.3 vCPU-hours."]}}